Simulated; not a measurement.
{"formula": "BiO(IO3)", "space_group": "Pca2_1", "property": "an insulator's quasiparticle gap, with spin–orbit coupling", "method": {"name": "G₀W₀ with spin–orbit coupling, starting from the crystal as relaxed in r²SCAN+rVV10", "program": "dft", "run_in": "G₀W₀ with spin–orbit coupling", "as_run": ["G₀W₀ from r²SCAN, by the DFT code, on the structure that r²SCAN+rVV10 relaxed in the DFT code, with the screening's full dependence on frequency and without phonons. Each band edge is then moved as spin–orbit coupling moves it in r²SCAN."], "by_quantity": ["band gap, least direct gap: G₀W₀ from r²SCAN, plus r²SCAN's shift by spin–orbit coupling"], "in_general": "One step of many-body perturbation theory corrects the band edges, usually r²SCAN's. With elements beyond Ni, each then moves as spin–orbit coupling moves it in r²SCAN. Excitons and phonons are left out. On 23 heavy-atom crystals it missed measured gaps by 0.2 eV on average and 0.9 at worst, mostly too wide. Beyond those, CsF's was 0.8 too narrow. Copper's filled d levels make gaps about 1 eV too narrow, probably partly because our basis is incomplete. The DFT code calculates the quasiparticle levels, and r²SCAN's with and without the coupling. Our own scripts extrapolate the first in plane waves and k-points, interpolate them onto the crystal's denser bands, and add the coupling's effect.", "caveats": ["No parameter was fitted to measurement, but r²SCAN is G₀W₀'s usual start here because it came nearest to measured gaps in tests, which may have included this crystal."]}, "notes": ["G₀W₀ from r²SCAN, by the DFT code, on the structure that r²SCAN+rVV10 relaxed in the DFT code, with the screening's full dependence on frequency and without phonons. Each band edge is then moved as spin–orbit coupling moves it in r²SCAN."], "caution": "Some of these results are doubtful; see the notes after them.", "values": {"band_gap_by_G₀W₀_plus_r²SCAN's_shift_by_spin–orbit_coupling_in_eV": 3.69, "least_direct_gap_by_G₀W₀_plus_r²SCAN's_shift_by_spin–orbit_coupling_in_eV": 3.88, "excess_of_the_least_direct_gap_over_the_band_gap_by_G₀W₀_plus_r²SCAN's_shift_by_spin–orbit_coupling_in_eV": 0.19}, "structure": {"cell": {"a": 5.621, "b": 11.016, "c": 5.702}, "sites": [["Bi", "4a", 0.016, 0.1102, 0], ["I", "4a", 0.0021, 0.368, 0.4776], ["O", "4a", 0.1177, 0.2189, 0.3859], ["O", "4a", 0.1531, 0.7017, 0.227], ["O", "4a", 0.2398, 0.001, 0.7359], ["O", "4a", 0.2418, 0.4315, 0.1342]], "relaxed_in": "r²SCAN+rVV10", "starting_structure": "a measured one from the Crystallography Open Database"}, "notes_on_the_results": {"notes": ["Band gap in G₀W₀, with spin–orbit coupling: 3.69 eV, indirect, from the zone-boundary point k = (0.5, 0.5, 0) to the zone-boundary point k = (0, 0.5, 0). The least direct gap is 3.88 eV, at a point near k = (0.06, 0.5, 0). Here k is in the reciprocal axes of the conventional cell. Without the coupling the band gap is 3.91 eV. The steps and the error that follow are of that gap.", "In r²SCAN without rVV10, G₀W₀'s two edge states lie 2.82 eV apart. With bare exact exchange in place of r²SCAN's exchange and correlation they would lie 10.3 eV apart, so screening takes back 6.4 eV. The quasiparticles' weights Z are 0.76 at the top and 0.82 at the bottom.", "Convergence: 18 k-points, with the screening and the empty bands cut off at 100 eV, give an unconverged 3.51 eV. Extrapolating the mesh, from 8 and 18 points, changes that by 0.00 eV. Extrapolating the basis, by runs with harder PAW files and cutoffs of up to 260 eV on a coarser mesh, and by a remainder that is fitted to higher cutoffs in small cells, changes it by +0.41 eV. An edge lies between the mesh's points, where the correction is interpolated. The numerical error is about ±0.10 eV, mostly from the basis."], "on_the_method": {"caveats": ["An edge lies between the mesh's points, where the correction is interpolated. The numerical error is about ±0.10 eV, mostly from the basis."], "uncertainty_of_the_calculation": {"band gap": "0.1 eV"}}}, "run_times": {"this_calculation": ["G₀W₀@r²SCAN quasiparticle energies with their ground state, 4 runs (24 atoms): from 15 s (2 k-points, 914 bands, 100 eV screening cutoff) to 67 s (8 k-points, 914 bands, 100 eV screening cutoff) on 4 vCPUs (AMD EPYC), summing to 2.9 min.", "G₀W₀@r²SCAN quasiparticle energies with their ground state, 2 runs (24 atoms): 51 s (18 k-points, 914 bands, 100 eV screening cutoff) and 87 s (2 k-points, 3,489 bands, 260 eV screening cutoff) on 16 vCPUs.", "r²SCAN+rVV10 single point with band energies, 2 runs (24 atoms, 24 k-points): 16 s (bands at 4 k-points) and 17 s (bands at 7 k-points) on 4 vCPUs (AMD EPYC).", "r²SCAN single point (24 atoms, 24 k-points): 15 s on 4 vCPUs (AMD EPYC).", "r²SCAN single point (24 atoms, 120 k-points): 10 s on 16 vCPUs (AMD EPYC).", "r²SCAN single point with band energies, 3 runs (24 atoms, 24 k-points): from 13 s (bands at 48 k-points) to 21 s (bands at 61 k-points) on 16 vCPUs, summing to 54 s.", "r²SCAN single point with band energies (24 atoms, 24 k-points, bands at 4 k-points): 13 s on 4 vCPUs (AMD EPYC).", "r²SCAN+SOC single point with band energies (24 atoms, 24 k-points, with a search for the band edges over many further k-points): 33 s on 16 vCPUs (AMD EPYC).", "Together these used 78 vCPU-minutes."]}}